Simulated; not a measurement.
{"formula": "BaCuAl2", "space_group": "R3m", "property": "magnetic ground state among collinear orders", "method": {"name": "r²SCAN", "program": "dft", "known_error": "On metals with no moment on V to Ni or in an f shell in our tests, it told rightly whether a magnet has a net moment or is an antiferromagnet in 4 of 7, gave moments to 7 of 18 that have no magnetic order, and made weak magnets' moments several times too large. Its competing phases and elements may have used any of our builds. Put on one zero, their energies agreed within 0.13 meV per atom in nine of ten, but about one magnetic run in fifty ended in another state."}, "notes": ["The moments are spins alone, and a site's is that within a sphere whose radius is about 0.4 of its atom's shortest bond.", "This is the lowest state found from two collinear starts."], "caution": "Some of these results are doubtful; see the notes after them.", "values": {"magnetic_order": "ferromagnetic", "kind_of_order_is_decided_in_this_method": false, "net_moment_μB_per_formula_unit": 0.34, "magnetisation_T": 0.039, "site_moments_μB": {"Ba": 0.06}, "spin_polarisation_at_fermi_level_percent": -33}, "structure": {"cell": {"a": 4.32, "c": 18.508}, "sites": [["Ba", "3a", 0, 0, 0], ["Cu", "3a", 0, 0, 0.18], ["Al", "3a", 0, 0, 0.5233], ["Al", "3a", 0, 0, 0.804]], "relaxed_in": "r²SCAN", "starting_structure": "a calculated one from the Alexandria database"}, "ground_state": {"method": "r²SCAN", "program": "dft", "energy_above_hull_meV_per_atom": 69}, "notes_on_the_results": {"notes": ["The polarisation is averaged over about 0.1 eV, and is negative since it favours the minority spin.", "The crystal lies 69 meV per atom above another structure of this formula, one built by analogy with a form of MgCuAl₂, in space group Cmcm.", "The magnetic order is undecided, since no order with opposed spins was tried. The values are for parallel spins. DFT often gives a metal weak moments that the real one lacks, so this one's may not be real."]}}